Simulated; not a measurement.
{"formula": "Cu3Si", "space_group": "C2/m", "property": "electric field gradients and quadrupole couplings", "method": {"name": "r²SCAN", "program": "dft", "known_error": "In our tests on 74 crystals, 83 quadrupole couplings of various elements lay typically 10% from the measured ones, and within 25% four times in five, though small ones can be far off."}, "notes": ["The gradients are for atoms at rest. Vzz is the tensor's principal value of largest size. A coupling is the size of eQVzz/h, for the isotope's tabulated quadrupole moment Q (Stone, IAEA, INDC(NDS)-0833, 2021). A site's number counts its element's sites in the structure's order."], "caution": "Some of these results are doubtful; see the notes after them.", "structure": {"cell": {"a": 8.354, "b": 2.612, "c": 4.361, "beta": 101.47}, "sites": [["Cu", "2a", 0, 0, 0], ["Cu", "4i", 0.2438, 0, 0.7443], ["Si", "2d", 0, 0.5, 0.5]], "relaxed_in": "r²SCAN", "starting_structure": "a calculated one from the Alexandria database"}, "values": {"sites": {"Cu1": {"Vzz_1e21_V_per_m2": -3.77, "asymmetry": 0.7, "Vzz_axis": "along a", "isotope": "63Cu", "quadrupole_coupling_size_MHz": 20.0, "highest_NQR_line_MHz": 10.8}, "Cu2": {"Vzz_1e21_V_per_m2": 1.93, "asymmetry": 0.75, "Vzz_axis": "at 32° to its shortest bond (to Si)", "isotope": "63Cu", "quadrupole_coupling_size_MHz": 10.3, "highest_NQR_line_MHz": 5.6}, "Si": {"Vzz_1e21_V_per_m2": -1.73, "asymmetry": 0.99}}}, "ground_state": {"method": "r²SCAN", "program": "dft", "energy_above_hull_meV_per_atom": 75, "magnetic_order": "none"}, "notes_on_the_results": {"notes": ["By Löwdin's projections, Cu1's d orbitals hold 9.73 electrons, and dxy + dx²−y² − (dxz + dyz)/2 − dz² is −0.06, with z along the axis of Vzz; Cu2's d orbitals hold 9.75 electrons, and dxy + dx²−y² − (dxz + dyz)/2 − dz² is +0.04, with z along the axis of Vzz. These counts move charge from anions to cations, so they compare only between sites with like neighbours, and to about 0.03 electron. A positive imbalance makes Vzz more positive, but uneven p orbitals, which aren't counted, often outweigh it.", "At Si, a coarser mesh of k-points may change the gradient by up to a quarter, or by 0.04 × 10²¹ V/m² where it is small.", "Where the asymmetry is near 1, Vzz's sign and axis say little.", "The remaining notes are on the crystal's structure and ground state.", "Another structure of this formula, one built by analogy in space group Pmmn, lies 62 meV per atom below the crystal."]}, "run_times": {"this_property": ["r²SCAN single point with electric field gradients, 2 runs (4 atoms): 13 s (8,192 k-points) and 24 s (21,296 k-points) on 16 vCPUs (AMD EPYC).", "r²SCAN single point (4 atoms, 5,184 k-points): 16 s on 16 vCPUs (AMD EPYC).", "Together these used 14 vCPU-minutes."]}}